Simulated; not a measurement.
{"formula": "Y5In3", "space_group": "Cmmm", "property": "plasma frequency and Fermi velocity", "method": {"name": "r²SCAN", "program": "The DFT code and BoltzTraP2 26.3.1", "known_error": "In our tests on 28 metals, its plasma frequencies missed the measured ones by 13% in the median and were mostly too high, most of all in the magnets Fe and FeSn, at 1.7 and 2.6 times the measured."}, "notes": ["BoltzTraP2 interpolated the bands from 535 irreducible k-points. The sums over the Fermi surface are at 300 K, without spin–orbit coupling. The plasma frequency is Drude's, unscreened. All electrons are taken to have one mean free path λ, which isn't calculated. Correlations that make electrons heavier are left out.", "These are the figures of the magnetic order that is given, and can change much with that order.", "The remaining notes are on the crystal's structure and ground state.", "r²SCAN can give a metal moments that are too large, or that the real one lacks, and can choose the wrong order."], "structure": {"cell": {"a": 7.79, "b": 11.011, "c": 5.286}, "sites": [["Y", "2a", 0, 0, 0], ["Y", "4e", 0.25, 0.25, 0], ["Y", "4h", 0.2819, 0, 0.5], ["In", "2b", 0.5, 0, 0], ["In", "4j", 0, 0.2118, 0.5]], "relaxed_in": "r²SCAN", "starting_structure": "a calculated one from the Alexandria database"}, "values": {"plasma_frequency_eV": 2.01, "rms_fermi_velocity_1e5_m_per_s": 2.57, "resistivity_times_mean_free_path_1e-16_ohm_m2": 33.3, "lowest_plasma_frequency_eV": 1.39, "highest_plasma_frequency_eV": 2.31, "resistivity_times_mean_free_path_along_best_axis_1e-16_ohm_m2": 24.7, "resistivity_times_mean_free_path_along_worst_axis_1e-16_ohm_m2": 64.6}, "ground_state": {"method": "r²SCAN", "program": "dft", "energy_above_hull_meV_per_atom": 94, "magnetic_order": "antiferromagnetic"}, "notes_on_the_results": {"notes": ["The plasma frequency is 2.31 eV along b, 2.21 along a and 1.39 along c, with a root mean square of 2.01. On their own k-mesh, these sums have 0.66 states per eV and atom at the Fermi level.", "The resistivity times λ is 24.7 × 10⁻¹⁶ Ω m² along b, 29.3 along a and 64.6 along c, with a harmonic mean of 33.3.", "The remaining notes are on the crystal's structure and ground state.", "Another structure of this formula, one built by analogy in space group I4/mcm, lies 91 meV per atom below the crystal."]}, "run_times": {"this_property": ["r²SCAN single point with band energies, 7 runs (16 atoms, 240 k-points, spin-polarised): from 48 s (bands at 40 k-points) to 8.2 min (bands at 320 k-points) on 16 vCPUs (Intel Xeon), summing to 20 min.", "BoltzTraP2, band interpolation and Boltzmann transport, 4 runs (16 atoms, 22 bands): from 5 s (40 irreducible k-points) to 7 s (535 irreducible k-points) on 4 vCPUs (AMD EPYC), summing to 25 s.", "Together these used 5.5 vCPU-hours."]}}